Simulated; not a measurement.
{"material": "amorphous Ga₂O₃", "defect": "Sb in place of Ga", "method": "These results are calculated by density functional theory, in the hybrid HSE06 unless a key names another functional. The film is modelled by 6 periodic cells, with no surface, which were chosen from 8 for a low energy and a wide gap. First the learned potential PET-MAD-S 1.6 quenched them from the melt at about 50 K/ps, with springs to keep hot anions from pairing. r²SCAN then aged each by keeping whichever of over 100 local disturbances lowered it, and r²SCAN+rVV10 relaxed it to zero stress. Plain r²SCAN then relaxed its atoms once more. Each site is a random Ga atom of a cell. The film only relaxes about the defect, and isn't melted or annealed with it, so an impurity that was there during growth may be bonded otherwise. Our plane-wave PAW DFT code relaxed each charge at fixed volume and spin, first in r²SCAN (500 eV) from distorted starts and from the neighbouring charges' structures, and then in HSE06 (450 eV) from the best of those, at the k-point (¼, ¼, ¼), with Γ too for the band edges. Spin–orbit coupling and zero-point motion are left out. Charged cells have Kumagai and Oba's correction, and vertical levels that of Gake et al., both in our own code, with the film's dielectric constants from perturbation theory in r²SCAN, at Γ in one to three of its cells.", "known_error": "In our tests, mostly on vacancies, H and main-group guests in oxides and nitrides, a site's thermodynamic level in HSE06 moved by 0.05 eV in VASP at the same structures (root mean square), by 0.2 in a cell four times as large, and by 0.2 with 60% more starts, which moved a mean of six sites by 0.1. Most hardly moved, and a few by 1 eV or more. Those starts moved HSE06's vertical levels by 0.4 eV, and formation energies in both HSE06 and r²SCAN by 0.2, apart from two sites in Si₃N₄. Where we compared them, HSE06's gaps of such cells lay from about 1.5 eV under measured ones (SiO₂ and AlN) to about 1 over (Nb₂O₅), so whether a level near an edge is in a real film's gap isn't settled.", "check_against_measurements": "In HSE06, eleven vertical levels in amorphous oxides were 0.9 eV from measured absorption, photoemission and detrapping energies (root mean square), which misses our bar of 0.6, though an absorption also has the attraction that these leave out. The error in a change was 1.2 eV, against 2.1 for predicting none. HSE06's thermodynamic levels in two silicate glasses failed against redox potentials in melts: under 80% of pairs were in order, and changes were worse than predicting none. A melt compensates each charge and these cells don't, and the errors follow the defect's charge, by about 1 eV for each unit.", "definitions": "A level is the Fermi level at which two relaxed charges are equal in energy, whatever barrier lies between them. A vertical level keeps the atoms of its first charge, and has no attraction between electron and hole. Each method's edges are its own highest filled and lowest empty levels of the same cell with nothing added. They can be tail states, and they and the film's own traps can lie on the miscoordinated atoms that a fast quench leaves. U is the level at which a charge gains an electron less that at which it loses one. It is given only at sites where every carrier is on or beside the defect, and the spin on the Sb changes in both steps with no bond between anions made or broken, so its mean needn't be the difference of the mean levels. A carrier counts as spread if under about half of it lies in a sphere of 15 atoms' volume. So small a cell can't hold a shallow, hydrogen-like state. A state with no unpaired electron is spin-restricted. Each method has its own state of each charge, which is the lowest that it found, except that one with a spread carrier has to be 0.7 eV lower to count, and one with a carrier trapped elsewhere 0.5 eV. Charges that weren't tried can be lower, as the film itself can trap further carriers. A bond is any contact within 0.45 Å of the covalent radii's sum that no third atom bridges at over 80°. Formation energies have the Fermi level at the method's own valence edge, and exchange atoms with rhombohedral Sb and α-Ga. They leave out what the glass itself gained, where undoing the defect shows a gain. If the Sb held all the change, its formal valence would be the charge plus 3. An atom's spin or share is that in its Voronoi cell.", "charges_tried": ["+2", "+1", "0", "−1"], "site": "5 of 6", "place_angstrom": [9.72, 4.22, 1.78], "bonds_of_the_Ga_that_was_there_in_r2scan": "O at 1.89, O at 1.91, O at 1.94, O at 1.95, O at 1.98 Å", "the_host_cells_atoms_by_number_of_bonds_in_r2scan": {"Ga": {"4": 17, "5": 22, "6": 3}, "O": {"2": 1, "3": 54, "4": 8}}, "structure_before_relaxing_made_from_the_r2scan_host": {"lattice_angstrom": [[10.882, 0.037, -0.084], [0.038, 10.499, -0.013], [-0.081, -0.012, 10.532]], "positions_angstrom": {"Ga1": [6.39, 2.27, 8.42], "Ga2": [7.03, 3.82, 4.78], "Ga3": [2.25, 4.35, 4.91], "Ga4": [0.13, 8.71, 8.74], "Ga5": [3.5, 2.39, 10.21], "Ga6": [4.71, 9.32, 2.86], "Ga7": [4.74, 5.57, 3.38], "Ga8": [6.81, 8.85, 5.44], "Ga9": [7.49, 9.39, 2.06], "Ga10": [9.65, 9.71, 4.56], "Ga11": [5.75, 0.45, 0.28], "Ga12": [3.3, 2.16, 6.96], "Ga13": [8.71, 1.4, 6.09], "Ga14": [6.18, 3.78, 1.15], "Ga15": [8.01, 6.52, 3.33], "Ga16": [10.08, 4.19, 5.67], "Ga17": [5.25, 7.58, 8.38], "Ga18": [0.63, 6.13, 3.08], "Ga19": [3.73, 9.44, 6.24], "Ga20": [4.33, 2.37, 3.46], "Ga21": [3.18, 7.29, 1.44], "Ga22": [5.77, 1.2, 5.47], "Ga23": [9.52, 2.74, 8.77], "Ga24": [3.07, 5.84, 9.56], "Ga25": [6.02, 7.25, 0.77], "Ga26": [4.87, 4.76, 6.8], "Ga27": [2.9, 10.19, 8.76], "Ga28": [0.58, 1.2, -0.06], "Ga29": [8.49, 0.08, 9.2], "Ga30": [8.65, 1.69, 1.49], "Ga31": [2.4, 0.4, 1.94], "Ga32": [0.32, 1.85, 3.88], "Ga33": [8.45, 7.88, 9.49], "Ga34": [7.88, 5.08, 9.71], "Ga35": [0.38, 5.89, -0.16], "Ga36": [10.35, 8.97, 1.28], "Ga37": [7.83, 6.4, 6.58], "Ga38": [0.29, 7.05, 6.09], "Ga39": [1.63, 9.01, 3.83], "Ga40": [1.24, 3.59, 8.26], "Ga41": [2.48, 4.13, 1.76], "O42": [3.3, 8.77, 4.62], "O43": [4.2, 0.75, 2.54], "O44": [6.68, 0.57, 9.2], "O45": [1.09, 10.23, 9.18], "O46": [3.31, 4.25, 0.1], "O47": [1.93, 6.86, 0.17], "O48": [5.47, 10.03, 6.07], "O49": [6.59, 7.87, 9.62], "O50": [7.78, 3.4, 8.97], "O51": [6.71, 4.86, 6.34], "O52": [6.95, 1.89, 6.66], "O53": [4.81, 3.92, 2.36], "O54": [4.06, 1.87, 5.28], "O55": [8.02, 7.46, 4.92], "O56": [10.19, 2.4, 2.28], "O57": [9.59, 5.05, 0.06], "O58": [0.23, 2.86, 9.76], "O59": [0.67, 10.34, 1.18], "O60": [6.36, 7.61, 6.83], "O61": [7.96, 3.42, 1.56], "O62": [9.43, 1.32, -0.16], "O63": [10.18, 0.94, 4.99], "O64": [4.86, 3.08, 7.71], "O65": [0.5, 3.53, 4.64], "O66": [2.97, 9.03, 2.12], "O67": [3.84, 8.72, 7.99], "O68": [7.64, 7.46, 1.82], "O69": [0.21, 8.63, 5.06], "O70": [11.5, 7.93, 2.47], "O71": [10.33, 7.66, 10.18], "O72": [4.34, 5.92, 8.11], "O73": [3.88, 0.43, 10.1], "O74": [8.68, 3.15, 5.12], "O75": [9.2, 9.07, 8.25], "O76": [1.01, 7.71, 7.57], "O77": [4.12, 4.98, 5.07], "O78": [0.69, 4.83, 1.65], "O79": [2.37, 3.75, 6.66], "O80": [9.24, 1.18, 7.84], "O81": [6.21, 2.33, 4.04], "O82": [9.22, -0.9, 2.78], "O83": [6.7, 5.23, 3.6], "O84": [2.81, 5.82, 2.65], "O85": [6.5, 5.37, 0.25], "O86": [10.45, 3.56, 7.34], "O87": [1.27, 6.02, 4.84], "O88": [5.7, 9.27, 1.15], "O89": [4.94, 7.18, 2.47], "O90": [2.6, 3.2, 3.38], "O91": [2.5, 2.25, 8.68], "O92": [1.51, 0.41, 3.61], "O93": [8.66, 9.34, 0.27], "O94": [6.35, 9.35, 3.68], "O95": [9.68, 5.94, 6.08], "O96": [2.8, 0.35, 7.02], "O97": [7.14, 0.73, 1.64], "O98": [4.34, 7.11, -0.1], "O99": [8.36, 6.29, 8.43], "O100": [9.62, 5.59, 3.08], "O101": [5.41, 2.44, 10.53], "O102": [2.17, 1.97, 0.94], "O103": [1.34, 5.28, 8.9], "O104": [8.18, 10.11, 5.59], "Sb105": [9.72, 4.22, 1.78]}}, "gap_in_hse06_ev": 3.75, "gap_in_r2scan_ev": 2.52, "levels": [{"charges": "+2/+1", "above_valence_edge_in_hse06_ev": 2.75, "below_conduction_edge_in_hse06_ev": 1.0, "above_valence_edge_in_r2scan_ev": 1.84}, {"charges": "+1/0", "above_valence_edge_in_hse06_ev": 2.22, "below_conduction_edge_in_hse06_ev": 1.53, "above_valence_edge_in_r2scan_ev": 1.45}, {"charges": "0/−1", "above_valence_edge_in_hse06_ev": 4.71, "below_conduction_edge_in_hse06_ev": -0.95, "above_valence_edge_in_r2scan_ev": 3.78, "notes_on_hse06": ["Here it lies above the conduction edge, so charge −1 is at best metastable."]}, {"charges": "+2/0", "above_valence_edge_in_hse06_ev": 2.49, "below_conduction_edge_in_hse06_ev": 1.27, "above_valence_edge_in_r2scan_ev": 1.64}], "vertical_levels": [{"from_charge": "+1", "to_charge": "+2", "above_valence_edge_in_hse06_ev": 1.02, "below_conduction_edge_in_hse06_ev": 2.73}, {"from_charge": "+1", "to_charge": "0", "above_valence_edge_in_hse06_ev": 3.53, "below_conduction_edge_in_hse06_ev": 0.22}, {"from_charge": "0", "to_charge": "+1", "above_valence_edge_in_hse06_ev": 0.66, "below_conduction_edge_in_hse06_ev": 3.09}, {"from_charge": "−1", "to_charge": "0", "above_valence_edge_in_hse06_ev": 3.18, "below_conduction_edge_in_hse06_ev": 0.58}], "u_by_charge_in_hse06_ev": {"+1": -0.53, "0": 2.49}, "states_in_hse06": [{"charge": "+2", "unpaired_electrons": 0, "lowest_of_the_charges_tried_at_fermi_levels": "below 2.49 eV", "formation_energy_in_r2scan_ev": -0.09, "correction_included_in_hse06_ev": 0.88, "bonds_of_the_added_Sb": "O at 1.91, O at 1.94, O at 1.94, O at 1.96, O at 1.96 Å", "unpaired_electrons_tried_in_either_method": [0], "starts": {"HSE06": 1, "r²SCAN": 7}, "largest_force_ev_per_angstrom": 0.021, "relaxed_positions_of_atoms_that_moved_over_0.15_angstrom": {"Ga4": [0.05, 8.83, 8.58], "Ga10": [9.71, 9.87, 4.46], "Ga18": [0.85, 6.18, 3.0], "Ga30": [8.77, 1.33, 1.62], "Ga32": [0.5, 1.89, 3.98], "Ga35": [0.37, 6.04, -0.4], "O61": [8.02, 3.26, 1.57], "O63": [10.29, 1.03, 5.06], "O71": [10.35, 7.73, 10.04], "O78": [0.69, 4.72, 1.76], "O82": [9.22, -0.51, 2.65]}}, {"charge": "+1", "unpaired_electrons": 1, "carriers": "on or beside the defect", "formation_energy_in_r2scan_ev": 1.74, "correction_included_in_hse06_ev": 0.3, "bonds_of_the_added_Sb": "O at 2.01, O at 2.02, O at 2.03, O at 2.09, O at 2.11 Å", "atoms_with_most_spin": [{"atom": "Sb105", "spin": 0.31}, {"atom": "O100", "spin": 0.19, "from_the_added_atom_angstrom": 2.0, "bonds": "Ga at 1.90, Sb at 2.02, Ga at 2.04 Å"}, {"atom": "O56", "spin": 0.16, "from_the_added_atom_angstrom": 2.1, "bonds": "Ga at 1.89, Ga at 1.92, Sb at 2.11 Å"}, {"atom": "O61", "spin": 0.13, "from_the_added_atom_angstrom": 2.1, "bonds": "Ga at 1.88, Ga at 1.89, Sb at 2.09 Å"}], "unpaired_electrons_tried_in_either_method": [1], "starts": {"HSE06": 2, "r²SCAN": 12}, "largest_force_ev_per_angstrom": 0.014, "relaxed_positions_of_atoms_that_moved_over_0.15_angstrom": {"Ga18": [0.84, 6.24, 3.08], "O56": [10.19, 2.23, 2.26], "O61": [7.9, 3.31, 1.44], "O100": [9.71, 5.92, 3.09], "Sb105": [9.69, 4.25, 1.95]}}, {"charge": "0", "unpaired_electrons": 0, "carriers": "on or beside the defect", "lowest_of_the_charges_tried_at_fermi_levels": "above 2.49 eV", "formation_energy_in_r2scan_ev": 3.2, "bonds_of_the_added_Sb": "O at 2.01, O at 2.02, O at 2.09, O at 2.25 Å", "unpaired_electrons_tried_in_either_method": [0, 2], "starts": {"HSE06": 1, "r²SCAN": 21}, "largest_force_ev_per_angstrom": 0.017, "relaxed_positions_of_atoms_that_moved_over_0.15_angstrom": {"Ga6": [4.88, 9.5, 2.71], "Ga9": [7.57, 9.35, 1.9], "Ga10": [9.52, 9.6, 4.54], "Ga14": [6.04, 3.78, 1.02], "Ga15": [8.01, 6.72, 3.36], "Ga18": [0.9, 6.32, 3.06], "Ga28": [0.35, 1.52, 0.49], "Ga39": [1.57, 9.09, 4.0], "O42": [3.06, 8.58, 4.86], "O45": [1.08, 10.07, 9.07], "O48": [5.36, 10.02, 5.86], "O56": [10.28, 1.92, 2.13], "O57": [9.54, 5.19, 0.19], "O58": [0.15, 2.95, 9.89], "O59": [0.82, 10.33, 1.06], "O61": [7.78, 3.37, 1.42], "O66": [3.17, 9.08, 2.16], "O70": [11.71, 8.11, 2.47], "O73": [3.78, 0.42, 10.22], "O76": [0.87, 7.46, 7.57], "O89": [5.01, 7.07, 2.37], "O94": [6.42, 9.19, 3.58], "O95": [9.6, 5.82, 5.98], "O100": [9.77, 6.18, 2.98], "O102": [2.17, 2.08, 1.09], "Sb105": [9.68, 4.41, 2.05]}}, {"charge": "−1", "unpaired_electrons": 1, "carriers": "on or beside the defect", "formation_energy_in_r2scan_ev": 6.98, "correction_included_in_hse06_ev": 0.01, "bonds_of_the_added_Sb": "O at 2.04, O at 2.08, O at 2.21, O at 2.38 Å", "atoms_with_most_spin": [{"atom": "Sb105", "spin": 0.42}, {"atom": "Ga15", "spin": 0.12, "from_the_added_atom_angstrom": 2.8, "bonds": "O at 1.84, O at 1.85, O at 1.92, O at 1.92 Å"}], "other_minima": [{"uncorrected_energy_over_this_in_hse06_ev": -0.07, "unpaired_electrons": 1, "carriers": "some spread over the cell"}], "unpaired_electrons_tried_in_either_method": [1], "starts": {"HSE06": 2, "r²SCAN": 19}, "largest_force_ev_per_angstrom": 0.022, "relaxed_positions_of_atoms_that_moved_over_0.15_angstrom": {"Ga4": [0.15, 8.59, 8.63], "Ga6": [4.91, 9.52, 2.68], "Ga9": [7.6, 9.34, 1.91], "Ga10": [9.54, 9.6, 4.53], "Ga14": [6.01, 3.79, 1.01], "Ga16": [10.07, 4.05, 5.73], "Ga18": [0.92, 6.33, 3.02], "Ga21": [3.29, 7.4, 1.42], "Ga28": [0.34, 1.59, 0.56], "Ga36": [10.52, 9.0, 1.25], "Ga38": [0.18, 6.93, 5.97], "Ga39": [1.59, 9.1, 3.99], "O42": [3.08, 8.59, 4.86], "O45": [1.11, 10.01, 9.05], "O48": [5.38, 10.01, 5.85], "O56": [10.26, 1.88, 2.16], "O57": [9.49, 5.23, 0.22], "O58": [0.14, 2.97, 9.89], "O59": [0.84, 10.36, 1.03], "O61": [7.75, 3.33, 1.35], "O66": [3.21, 9.12, 2.14], "O70": [11.81, 8.15, 2.44], "O73": [3.78, 0.42, 10.22], "O76": [0.86, 7.41, 7.53], "O78": [0.8, 4.99, 1.63], "O83": [6.67, 5.35, 3.75], "O88": [5.77, 9.27, 1.01], "O94": [6.44, 9.25, 3.57], "O95": [9.59, 5.8, 5.95], "O100": [9.91, 6.37, 2.99], "O102": [2.19, 2.11, 1.1], "Sb105": [9.42, 4.54, 2.13]}}]}